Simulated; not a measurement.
{"formula": "Nb2FeCo9", "space_group": "P4/mmm", "property": "optical response and colour of a metal", "method": {"name": "r²SCAN", "program": "dft", "known_error": "In our tests on 21 metals, its reflectance near 633 nm missed the measured one by 4 percentage points in the median, but by 19 to 28 in copper, TiN and AuAl₂, and in an earlier test by 38 in VN."}, "notes": ["The spectrum is that of independent particles, without local fields or spin–orbit coupling. The free electrons' damping isn't calculated, but taken as 0.1 eV. The transitions between bands are smeared by 0.1 eV, and their lifetimes, which would smooth peaks and dips, are left out.", "A reflectance is a flat surface's at normal incidence, and the colour is that of its mirror reflection in daylight. They and ε are means over polarisations. The film is free-standing and has that mean ε, and the sunlight is AM1.5G. The sphere is far smaller than the wavelength, and a value for a range is a mean over photon energy. The dip is the lowest clear local minimum from 390 to 750 nm, and its place is only rough.", "These are the figures of the magnetic order that is given, and can change much with that order. The plasma energy and colour can be far off if the moments are false.", "The lowest plasmon is taken as the first energy at which ε₁ rises through zero with an ε₂ under 2, or under 5 if that zero is sharp. The strongest peak of energy loss can lie far higher. Over 8 eV ε₁ often grazes zero, so the plasmon can be many eV wide, and another zero could have counted. Its energy hasn't been tested against measurement.", "The remaining notes are on the crystal's structure and ground state.", "r²SCAN puts the magnetic metals Cr, Fe and Co too low in energy beside many of their compounds, so one that has been made can seem unstable, most of all where that element is among its competing phases.", "r²SCAN can give a metal moments that are too large, or that the real one lacks, and can choose the wrong order."], "values": {"unscreened_plasma_energy_of_free_electrons_eV": 3.44, "least_unscreened_plasma_energy_over_polarisations_eV": 2.76, "polarisation_of_plasmon_and_onset": "across c", "lowest_plasmon_eV": 15.94, "interband_onset_eV": null, "reflectance_percent": {"450 nm": 63, "550 nm": 65, "633 nm": 66, "650 nm": 66}, "permittivity_at_633_nm": {"ε1": -0.95, "ε2": 43}, "dip_in_reflectance": {"wavelength_nm": 390, "reflectance_percent": 61}, "interband_ε2": {"0.5 eV": 50, "0.75 eV": 54, "1 eV": 50, "1.25 eV": 52, "1.5 eV": 46, "2 eV": 41, "3 eV": 23, "5 eV": 7.5}, "plasmonic_quality_−ε1/ε2_at_633_nm": 0.02, "colour_CIELAB": {"L*": 84, "a*": 1, "b*": 1, "C*": 1}, "sunlight_absorbed_by_an_opaque_piece_percent": 36, "daylight_through_a_10_nm_film_percent": 11, "width_of_hyperbolic_range_eV": 0.0, "absorption_of_a_small_sphere_in_water_um2_per_um3": {"400 to 700 nm": 8.5, "700 to 1350 nm": 2.7}, "mean_interband_ε2_from_800_to_2500_nm": 51}, "structure": {"cell": {"a": 3.595, "c": 10.849}, "sites": [["Nb", "2g", 0, 0, 0.3352], ["Fe", "1a", 0, 0, 0], ["Co", "1c", 0.5, 0.5, 0], ["Co", "2e", 0, 0.5, 0.5], ["Co", "2h", 0.5, 0.5, 0.332], ["Co", "4i", 0, 0.5, 0.157]], "relaxed_in": "r²SCAN", "starting_structure": "a calculated one from the Alexandria database"}, "ground_state": {"method": "r²SCAN", "program": "dft", "energy_above_hull_meV_per_atom": 84, "magnetic_order": "ferromagnetic"}, "notes_on_the_results": {"notes": ["The free electrons' plasma energy is 3.44 eV (3.7 across c and 2.8 along c). The plasmon is given for light polarised across c, where the crystal conducts best. That polarisation's ε₁ first rises through zero at 0.46 eV, but with an ε₂ of 55 that is too damped to count as a plasmon. The lowest zero that is sharp, or has little loss, is the plasmon at 15.94 eV.", "For light polarised across c, the ε₂ of the transitions between bands is already over 1 at 0.3 eV, the lowest energy that is looked at, so no onset is given. A clear window, in which it stays under 1 just above the plasmon, is looked for only where the plasmon lies under 5 eV.", "At 633 nm, by axis, ε is 1.3 + 44i across c and −5.5 + 41i along c.", "The absorption of a small sphere of it in water has no strong, clear peak between 0.5 and 5 eV, but rises to 57 μm² per μm³ by 5 eV. The sphere's plasmon needs ε₁ near −3.5 and a small ε₂.", "From 1.86 eV to 2.02 eV, ε₁ is negative for one polarisation and positive for another. But to count as hyperbolic it has to be larger in size than ε₂ in both, and no such range is 0.05 eV wide. Within that stretch it comes nearest at 1.91 eV, where ε is 2.9 + 45i across c and −3.1 + 44i along c."]}, "run_times": {"this_property": ["r²SCAN single point with independent-particle optics (12 atoms, 588 k-points, 147-point k-mesh for the optics, 210 bands, k·p interpolation between the k-points, spin-polarised): 83 s on 16 vCPUs (Intel Xeon)."]}}